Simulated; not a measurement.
{"formula": "BaCo(CO3)2", "space_group": "P-1", "property": "phonon spectrum", "method": {"name": "harmonic phonons by finite displacements in r²SCAN+U", "program": "Our DFT code for the forces and phonopy 4.13 for the interpolation, with our own scripts for the force constants and sums", "known_error": "In our tests of r²SCAN, 11 of 136 crystals with a measured structure had an imaginary mode, and in 7 crystals whose lowest mode was at 20i to 73i cm⁻¹, VASP's lay within 9 cm⁻¹ of it."}, "notes": ["The force constants are from frozen waves at 8 distinct wavevectors, on a superlattice that is at least 10 Å across.", "The LO–TO splitting is from Born charges and ε∞ found by perturbation theory in our DFT code with PBEsol+U, on the crystal as relaxed in PBEsol+U, with a U of 3.32 eV on Co, so the longitudinal modes and the highest frequency are less sure than the rest.", "The optical frequencies at Γ are without the shift of the longitudinal modes.", "The zone's boundary is listed only where a wave doubles the cell.", "The dispersion's lines are in the reciprocal axes of the conventional cell, and run from Γ up to the wave that doubles the primitive cell. A point with * is interpolated, which is least sure for the lowest branches, and can make a real mode imaginary. At ζ = 0 the longitudinal modes have their shift for that direction.", "A negative frequency is an imaginary one.", "Wavevectors q are in the reciprocal axes of the conventional cell.", "The remaining notes are on the crystal's structure and ground state.", "The crystal's structure is within 0.1 Å of space group R-3.", "In our tests on oxides, the gap in r²SCAN with a U missed measured ones by 0.5 eV on average, and was about as often too wide as too narrow.", "r²SCAN+U can choose the wrong magnetic order, or give one to a crystal that really has none.", "With a U, an order of the d orbitals can distort a crystal far more than it really does."], "caution": "Some of these results are doubtful; see the notes after them.", "structure": {"cell": {"a": 5.021, "b": 5.024, "c": 6.364, "alpha": 66.96, "beta": 89.83, "gamma": 60.12}, "sites": [["Ba", "1a", 0, 0, 0], ["Co", "1f", 0.5, 0, 0.5], ["C", "2i", 0.2408, 0.5213, 0.716], ["O", "2i", 0.0455, 0.3902, 0.2757], ["O", "2i", 0.339, 0.711, 0.7229], ["O", "2i", 0.4382, 0.2267, 0.7239]], "relaxed_in": "r²SCAN+U (U = 2.3 eV on Co)", "starting_structure": "a calculated one from the Alexandria database"}, "values": {"has_imaginary_modes": true, "most_imaginary_frequency_cm-1": -46, "most_imaginary_at": "q = (1/2, 0, 0)", "highest_frequency_cm-1": 1550, "optical_frequencies_at_gamma_cm-1": [-37, 95, 97, 102, 110, 115, 167, 176, 188, 249, 263, 269, 287, 288, 312, 689, 690, 693, 694, 859, 866, 1108, 1110, 1397, 1407, 1419, 1422], "highest_longitudinal_frequency_at_gamma_cm-1": 1550, "frequencies_at_zone_boundary_cm-1": {"q = (1/2, 0, 0)": [-46, -14, 73, 85, 113, 134, 141, 144, 176, 187, 191, 221, 230, 245, 277, 308, 313, 319, 682, 693, 693, 703, 861, 863, 1100, 1102, 1389, 1422, 1465, 1534], "q = (0, 1/2, 1/2)": [-44, -8, 72, 86, 120, 124, 132, 146, 171, 181, 199, 218, 221, 249, 282, 301, 321, 322, 684, 692, 696, 703, 861, 864, 1100, 1102, 1407, 1433, 1453, 1526], "q = (1/2, 1/2, 0)": [-30, -17, 73, 86, 116, 130, 140, 148, 167, 193, 202, 215, 220, 251, 274, 310, 319, 320, 683, 691, 693, 704, 860, 863, 1099, 1102, 1408, 1426, 1458, 1528], "q = (1/2, 1/2, 1/2)": [-27, 49, 65, 81, 89, 121, 145, 146, 181, 184, 194, 219, 232, 263, 274, 304, 321, 326, 684, 689, 696, 701, 861, 863, 1099, 1102, 1396, 1428, 1444, 1537], "q = (1/2, 0, 1/2)": [-25, 44, 65, 81, 90, 114, 135, 148, 179, 186, 206, 212, 233, 265, 271, 311, 312, 324, 685, 690, 696, 700, 861, 863, 1100, 1102, 1378, 1432, 1440, 1543], "q = (0, 1/2, 0)": [-21, 46, 66, 81, 89, 113, 134, 142, 179, 182, 206, 213, 220, 266, 277, 304, 319, 328, 686, 691, 694, 703, 861, 863, 1100, 1102, 1395, 1424, 1449, 1535], "q = (0, 0, 1/2)": [-10, 22, 33, 74, 75, 97, 99, 100, 120, 168, 184, 199, 220, 237, 291, 308, 314, 346, 688, 692, 692, 695, 866, 869, 1108, 1110, 1378, 1401, 1428, 1441]}, "dispersion_cm-1": {"(ζ, 0, 0)": {"ζ = 0": [-35, 0, 0, 0, 95, 98, 110, 115, 115, 175, 188, 194, 249, 263, 285, 288, 312, 331, 689, 691, 693, 695, 860, 866, 1108, 1110, 1397, 1407, 1422, 1543], "ζ = 1/4*": [-35, 36, 49, 57, 94, 117, 130, 134, 160, 168, 188, 204, 245, 259, 281, 299, 309, 322, 685, 694, 695, 697, 860, 864, 1103, 1106, 1393, 1415, 1443, 1540], "ζ = 1/2": [-46, -14, 73, 85, 113, 134, 141, 144, 176, 187, 191, 221, 230, 245, 277, 308, 313, 319, 682, 693, 693, 703, 861, 863, 1100, 1102, 1389, 1422, 1465, 1534]}, "(0, ζ, 0)": {"ζ = 0": [-28, 0, 0, 0, 95, 102, 110, 113, 115, 167, 188, 193, 249, 263, 276, 287, 312, 343, 689, 691, 693, 694, 860, 866, 1108, 1110, 1397, 1417, 1422, 1520], "ζ = 1/6*": [-31, 34, 49, 55, 93, 107, 116, 127, 138, 166, 181, 198, 239, 259, 286, 292, 312, 338, 688, 689, 695, 696, 861, 865, 1105, 1108, 1398, 1411, 1435, 1524], "ζ = 1/4*": [-27, 41, 51, 68, 103, 112, 128, 130, 157, 170, 178, 200, 233, 259, 291, 294, 312, 334, 687, 690, 694, 699, 861, 865, 1103, 1106, 1397, 1414, 1441, 1528], "ζ = 1/2": [-21, 46, 66, 81, 89, 113, 134, 142, 179, 182, 206, 213, 220, 266, 277, 304, 319, 328, 686, 691, 694, 703, 861, 863, 1100, 1102, 1395, 1424, 1449, 1535]}, "(0, 0, ζ)": {"ζ = 0": [0, 0, 0, 68, 95, 97, 102, 110, 115, 167, 176, 197, 249, 263, 269, 288, 312, 348, 689, 690, 693, 694, 866, 868, 1108, 1110, 1397, 1407, 1419, 1422], "ζ = 1/4*": [25, 28, 37, 66, 80, 84, 107, 109, 111, 176, 184, 189, 233, 248, 284, 300, 313, 347, 688, 691, 693, 695, 866, 868, 1108, 1110, 1384, 1407, 1421, 1435], "ζ = 1/2": [-10, 22, 33, 74, 75, 97, 99, 100, 120, 168, 184, 199, 220, 237, 291, 308, 314, 346, 688, 692, 692, 695, 866, 869, 1108, 1110, 1378, 1401, 1428, 1441]}}, "density_of_states": {"bin_width_cm-1": 100, "percent_of_modes": [14, 21, 15, 9, 0, 0, 12, 1, 7, 0, 1, 5, 0, 2, 9, 3], "percent_imaginary": 1.6}, "mean_frequency_cm-1": null, "zero_point_energy_meV_per_atom": null, "vibrational_entropy_J_per_K_mol_atoms": null, "isochoric_heat_capacity_J_per_K_mol_atoms": null}, "ground_state": {"method": "r²SCAN+U", "program": "our DFT code", "energy_above_hull_meV_per_atom": 26, "magnetic_order": "antiferromagnetic"}, "notes_on_the_results": {"notes": ["There are imaginary modes at 8 of the 8 wavevectors that were calculated. The lowest calculated mode is 46i cm⁻¹ at q = (1/2, 0, 0). It has 68% of its kinetic energy on O and 28% on Ba. O moves furthest. So the crystal would distort at 0 K, unless zero-point motion prevents it. Heat can make such a structure stable, which harmonic phonons can't show.", "The sums over the modes don't count as values, since they need every mode to be real. With every imaginary mode, which is 1.6% of all, taken as a real one of the same size, the sums over the zone give a mean frequency of 521 cm⁻¹, a zero-point energy of 96.9 meV per atom, and at 298 K an entropy of 22.0 and a heat capacity of 16.2 J/(K·mol of atoms). The lowest gap in the spectrum runs from 348 to 682 cm⁻¹.", "The forces are those of its calculated antiferromagnetic order at 0 K.", "Its d or f orbitals are ordered, and how its modes split depends on which of their states the search found.", "The remaining notes are on the crystal's structure and ground state.", "The crystal's relaxation began in space group R-3 with 10 atoms in the primitive cell, and didn't keep that symmetry."]}, "run_times": {"this_property": ["Our DFT code, r²SCAN+U single point, 153 runs (spin-polarised): from 9 s (20 atoms, 48 k-points) to 59 s (40 atoms, 24 k-points) on 16 vCPUs, summing to 67 min.", "Our DFT code, PBEsol+U single point, 4 runs (20 atoms, spin-polarised): from 10 s (24 k-points, light settings) to 27 s (40 k-points) on 4 vCPUs (AMD EPYC), summing to 65 s.", "Our DFT code, PBEsol+U single point (20 atoms, 168 k-points, spin-polarised): 20 s on 16 vCPUs (AMD EPYC).", "Our DFT code, PBEsol+U search for the lowest filling of the orbitals, 2 runs (20 atoms, 18 k-points, spin-polarised, light settings): 11 to 54 s each on 4 vCPUs (AMD EPYC).", "Our DFT code, PBEsol+U relaxation (20 atoms, 40 k-points, spin-polarised, 7 steps): 18 s on 16 vCPUs (AMD EPYC).", "Our DFT code, PBEsol+U single point with band energies, 3 runs (20 atoms, 168 k-points, spin-polarised): from 22 s (bands at 30 k-points) to 47 s (bands at 177 k-points) on 16 vCPUs (AMD EPYC), summing to 1.7 min.", "Our DFT code, PBEsol+U DFPT permittivity and Born charges with their ground state (20 atoms, 80 k-points, further k-points of its own for the field's response, spin-polarised): 63 s on 16 vCPUs (AMD EPYC).", "phonopy, phonon spectrum and thermal properties from given force constants (10 atoms): 5 s on 4 vCPUs (AMD EPYC).", "phonopy, phonon density of states from given force constants (10 atoms): 3 s on 4 vCPUs (AMD EPYC).", "phonopy, phonon dispersion from given force constants (10 atoms): 1 s on 4 vCPUs (AMD EPYC).", "Together these used 19 vCPU-hours."]}}